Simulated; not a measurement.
{"formula": "MnSb2O6", "space_group": "P321", "property": "Mössbauer parameters", "of": {"nucleus": "121Sb"}, "method": {"name": "r²SCAN", "program": "dft", "known_error": "In our tests its isomer shifts missed 16 measured ones by 0.5 mm/s on average, and its quadrupole couplings missed 83 measured ones of various elements, three of them Sb's, by 10% in the median."}, "notes": ["Those differ slightly, which adds to the error of any difference between the runs, and can by itself fail a check.", "The parameters are for atoms at rest. Velocities are for the γ ray of 37.13 keV. They are calculated without the U, on the structure and in the magnetic order that r²SCAN+U gave. The coupling is eQVzz, for the ground level's tabulated quadrupole moment Q of −543 mb (Stone, IAEA, INDC(NDS)-0833, 2021). A site's number counts its element's sites in the structure's order.", "The hyperfine field rests on the calculated magnetic order, leaves out its orbital and dipolar parts, and isn't given as a value. At Sb in Pd₂MnSb it was 15% too large (Phys. Rev. C 13, OSTI 7362589).", "The isomer shift is against InSb, from the density at the nucleus by a straight line that is fitted to the measured shifts of 16 sites. In our tests that line put InSb itself at +0.47 mm/s, and not at zero. How well it ranks similar crystals hasn't been tested.", "Spin–orbit coupling is left out, which can move the gradients at and beside Sb. In our tests it moved some heavy elements' by next to nothing, and Bi's in Bi₂Se₃ by over half.", "The gradients are those of the magnetic state, whose order, uneven filling of the orbitals or slight distortion can give a site a gradient or an asymmetry that the structure's symmetry forbids.", "The remaining notes are on the crystal's structure and ground state.", "In our tests on oxides of divalent Mn or Ni, the gap in r²SCAN with a U was mostly too narrow, by up to 1.8 eV.", "r²SCAN+U can choose the wrong magnetic order, or give one to a crystal that really has none."], "caution": "The crystal's structure or ground state is in some doubt; see the notes after the results.", "values": {"sites": {"Sb1": {"isomer_shift_mm_per_s": 8.47, "quadrupole_coupling_mm_per_s": 0.83, "Vzz_1e21_V_per_m2": -1.89, "asymmetry": 0.0, "Vzz_axis": "along c", "contact_hyperfine_field_T": null}, "Sb2": {"isomer_shift_mm_per_s": 7.87, "quadrupole_coupling_mm_per_s": -2.79, "Vzz_1e21_V_per_m2": 6.36, "asymmetry": 0.0, "Vzz_axis": "along c", "contact_hyperfine_field_T": null}, "Sb3": {"isomer_shift_mm_per_s": 7.81, "quadrupole_coupling_mm_per_s": 1.18, "Vzz_1e21_V_per_m2": -2.68, "asymmetry": 0.15, "Vzz_axis": "at right angles to c", "contact_hyperfine_field_T": null}}, "mean_isomer_shift_mm_per_s": 7.94}, "structure": {"cell": {"a": 8.84, "c": 4.737}, "sites": [["Mn", "3e", 0.3681, 0, 0], ["Sb", "1a", 0, 0, 0], ["Sb", "2d", "1/3", "2/3", 0.4934], ["Sb", "3f", 0.6954, 0, 0.5], ["O", "6g", 0.104, 0.2128, 0.2366], ["O", "6g", 0.1174, 0.589, 0.2711], ["O", "6g", 0.2206, 0.7752, 0.7184]], "relaxed_in": "r²SCAN+U (U = 1.7 eV on Mn)", "starting_structure": "a measured one from the Crystallography Open Database"}, "ground_state": {"method": "r²SCAN+U", "program": "dft", "energy_above_hull_meV_per_atom": 0, "magnetic_order": "ferrimagnetic", "kind_of_order_is_decided_in_this_method": false}, "notes_on_the_results": {"notes": ["At Sb1 the calculation gives a contact hyperfine field of +2.8 T, counted as positive along the crystal's net spin moment.", "At Sb2 the calculation gives a contact hyperfine field of +9.8 T, counted as positive along the crystal's net spin moment.", "At Sb3 the calculation gives a contact hyperfine field of +13.3 to +14.5 T, counted as positive along the crystal's net spin moment.", "By Löwdin's projections, Sb1's valence shell holds 0.97 s and 1.77 p electrons, of which the p orbital along the axis of Vzz holds 0.59 electrons, and the two across it 0.59 each on average; Sb2's valence shell holds 1.00 s and 1.77 p electrons, of which the p orbital along the axis of Vzz holds 0.58 electrons, and the two across it 0.59 each on average; Sb3's valence shell holds 1.01 s and 1.74 p electrons, of which the p orbital along the axis of Vzz holds 0.58 electrons, and the two across it 0.58 each on average. These counts move charge from anions to cations, so they compare only between sites with like neighbours, and to about 0.03 electron. In our tests an imbalance of under 0.2 electron followed the gradient poorly. In a few test crystals an s electron was worth about −19 mm/s of shift, and a p electron +1.", "The remaining notes are on the crystal's structure and ground state.", "The magnetic order is undecided, since the lowest states are too close to rank with confidence.", "The gap depends on the order: in r²SCAN+U and on the same k-points, another state, with opposed spins and no net moment, has a gap that is 0.20 eV wider."]}, "run_times": {"this_property": ["r²SCAN single point, 2 runs (27 atoms, spin-polarised): 21 s (36 k-points) and 44 s (144 k-points) on 16 vCPUs (AMD EPYC).", "r²SCAN single point with electric field gradients (27 atoms, 144 k-points, spin-polarised): 78 s on 16 vCPUs (AMD EPYC).", "r²SCAN single point (27 atoms, 144 k-points, spin-polarised): 97 s on 16 vCPUs (AMD EPYC).", "Together these used 64 vCPU-minutes."]}}